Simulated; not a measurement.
{"series": "Displacing an atom A, bonded to 6 X, in crystals AX2 of the 2H structure, with the kick's direction fixed (random direction 3, along [1 −0.71 −0.29 −0.73], 24° from pointing at a bonded neighbour)", "what_changes": "the crystal", "about": "These values are gathered from the members' own records, and the series may have further members that aren't given here. A pair of members is compared in the methods that have both. The methods disagree on it if two put it in opposite orders, each by more than any stated margin, and it's otherwise too close to tell if one is within that margin. Signs are counted likewise. A percentage is null where the mean size is within the margin. Agreement between methods doesn't show that they're right.", "quantities": [{"quantity": "the threshold displacement energy for any lasting damage, in eV", "methods_and_checks": ["Molecular dynamics in r²SCAN, in VASP, from rest, in cells of about 140 to 200 atoms. The damage may be among any of the crystal's elements, and not only the struck one. In crystals of this sort these thresholds haven't been checked against measurements. In oxides, the same method's least thresholds for O came out 60% and 72% under two measured ones."], "members": [{"member": "Mo in MoS2", "note": "This is the bulk crystal, in which the next layer stops an atom that would leave a monolayer.", "r²SCAN": 19.7}, {"member": "W in WS2", "note": "This is the bulk crystal, in which the next layer stops an atom that would leave a monolayer.", "r²SCAN": 18.0}, {"member": "W in WSe2", "note": "This is the bulk crystal, in which the next layer stops an atom that would leave a monolayer. At 27.1 eV a site of W is filled only by an atom of Se that is 0.48 bonds from it, and could also be called empty, so the threshold for a vacancy may rest on our rule for an empty site. At 29.7 eV a site of W is filled only by an atom of Se that is 0.49 bonds from it, and could also be called empty, so the threshold for a vacancy may rest on our rule for an empty site.", "r²SCAN": 26.0}]}, {"quantity": "the threshold displacement energy for a vacancy and an interstitial, in eV", "methods_and_checks": ["Molecular dynamics in r²SCAN, in VASP, from rest, in cells of about 140 to 200 atoms. The damage may be among any of the crystal's elements, and not only the struck one. In crystals of this sort these thresholds haven't been checked against measurements. In oxides, the same method's least thresholds for O came out 60% and 72% under two measured ones."], "members": [{"member": "Mo in MoS2", "note": "This is the bulk crystal, in which the next layer stops an atom that would leave a monolayer.", "r²SCAN": 19.7}, {"member": "W in WS2", "note": "This is the bulk crystal, in which the next layer stops an atom that would leave a monolayer.", "r²SCAN": 18.0}, {"member": "W in WSe2", "note": "This is the bulk crystal, in which the next layer stops an atom that would leave a monolayer. At 27.1 eV a site of W is filled only by an atom of Se that is 0.48 bonds from it, and could also be called empty, so the threshold for a vacancy may rest on our rule for an empty site. At 29.7 eV a site of W is filled only by an atom of Se that is 0.49 bonds from it, and could also be called empty, so the threshold for a vacancy may rest on our rule for an empty site.", "r²SCAN": 31.1}]}, {"quantity": "the energy stored in the relaxed damage that the weakest damaging kick leaves, in eV", "methods_and_checks": ["Single points in VASP, without spin, on the damage that r²SCAN's molecular dynamics left, relaxed in r²SCAN. The members' damage may be of different kinds. These energies haven't been checked against measurements."], "members": [{"member": "Mo in MoS2", "note": "This is the bulk crystal, in which the next layer stops an atom that would leave a monolayer.", "r²SCAN": 8.67, "PBEsol": 8.4, "RPBE": 8.5, "HSE06": 9.37}, {"member": "W in WS2", "note": "This is the bulk crystal, in which the next layer stops an atom that would leave a monolayer.", "r²SCAN": 9.56, "PBEsol": 9.27, "RPBE": 9.42, "HSE06": 10.27}, {"member": "W in WSe2", "note": "This is the bulk crystal, in which the next layer stops an atom that would leave a monolayer. At 27.1 eV a site of W is filled only by an atom of Se that is 0.48 bonds from it, and could also be called empty, so the threshold for a vacancy may rest on our rule for an empty site. At 29.7 eV a site of W is filled only by an atom of Se that is 0.49 bonds from it, and could also be called empty, so the threshold for a vacancy may rest on our rule for an empty site.", "r²SCAN": 8.57, "PBEsol": 8.12, "RPBE": 8.24, "HSE06": 9.12}], "agreement": {"margin": 0.2, "all methods": {"on_each_member's_sign": {"agree": 3, "disagree": 0}, "on_each_pair's_order": {"agree": 2, "disagree": 0, "too_close_to_tell": 1}}, "PBEsol against r²SCAN": {"on_each_member's_sign": {"agree": 3, "disagree": 0}, "on_each_pair's_order": {"agree": 2, "disagree": 0, "too_close_to_tell": 1}, "mean_difference": -0.337, "mean_absolute_difference_as_percent_of_the_mean_size": 3.8, "mean_absolute_difference_in_changes_between_members_as_percent_of_their_mean_size": 18.2}, "RPBE against r²SCAN": {"on_each_member's_sign": {"agree": 3, "disagree": 0}, "on_each_pair's_order": {"agree": 2, "disagree": 0, "too_close_to_tell": 1}, "mean_difference": -0.213, "mean_absolute_difference_as_percent_of_the_mean_size": 2.4, "mean_absolute_difference_in_changes_between_members_as_percent_of_their_mean_size": 19.2}, "HSE06 against r²SCAN": {"on_each_member's_sign": {"agree": 3, "disagree": 0}, "on_each_pair's_order": {"agree": 2, "disagree": 0, "too_close_to_tell": 1}, "mean_difference": 0.653, "mean_absolute_difference_as_percent_of_the_mean_size": 7.3, "mean_absolute_difference_in_changes_between_members_as_percent_of_their_mean_size": 16.2}}}]}